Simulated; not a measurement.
{"formula": "Pt6Ga2B", "space_group": "Fm-3m", "property": "orbital make-up of the electronic states", "method": {"name": "r²SCAN, with Löwdin's projections of the states", "program": "our DFT code", "known_error": "In our tests on 61 crystals, our DFT code and VASP agreed within 0.05 eV on a centre and 1 point on a share nine times in ten, but another choice of orbitals often changes a share by 10 to 60% of itself, and typically moves a centre by 0.1 eV, or by 0.3 for an early metal's d and 0.7 for a metal's p."}, "notes": ["Our DFT code projects the states on free atoms' orbitals, made orthogonal by Löwdin's method, and our own script averages over energy, so counts and shares are approximate.", "A shell's centre is the mean energy of the middle 80% of its filled states, over all its element's atoms, and its marks are the means around their 10% and 90% points. Its count includes its share of the bonds, so a formally empty shell has one too.", "Energies are from the Fermi level, and states are counted down to −12 eV, or −17 for Ga 4s, Ga 4p and B 2p. A shell may have gaps between its marks, so its centre is a mean and needn't be a level. Weight in a distant band can pull a mark far out, and the centre too.", "Densities of states are of both spins, and are converged to about 5%, except beside narrow peaks and in dips. Those at the Fermi level are averaged over about 0.1 eV, so beside a steep edge they take in its tail.", "The rest of the states lies in shells that aren't named, such as most elements' outer s, or in no orbital, as between the atoms. Most metals' empty p shells aren't projected on, so their neighbours' counts and shares take in part of that weight.", "These states are calculated without spin–orbit coupling, which would split Pt 5d."], "structure": {"cell": {"a": 8.064}, "sites": [["Pt", "24e", 0.2562, 0, 0], ["Ga", "8c", 0.25, 0.25, 0.25], ["B", "4a", 0, 0, 0]], "relaxed_in": "r²SCAN", "starting_structure": "a calculated one from the Alexandria database"}, "values": {"filled_shells": {"Pt 5d": {"electrons_per_atom": 9.0, "centre_eV": -4.18, "lower_mark_eV": -7.0, "upper_mark_eV": -1.8}, "Ga 4s": {"electrons_per_atom": 1.2, "centre_eV": -7.81, "lower_mark_eV": -9.8, "upper_mark_eV": -2.0}, "Ga 4p": {"electrons_per_atom": 2.1, "centre_eV": -5.29, "lower_mark_eV": -8.5, "upper_mark_eV": -1.9}, "B 2p": {"electrons_per_atom": 2.5, "centre_eV": -6.98, "lower_mark_eV": -9.1, "upper_mark_eV": -3.0}}, "states_at_the_fermi_level_per_eV_per_atom": 0.49, "mean_states_per_eV_per_atom_in_ranges_from_the_fermi_level": {"−1.5 to 0 eV": 0.33, "−0.3 to 0 eV": 0.24, "0 to 0.3 eV": 0.72, "0 to 1.5 eV": 0.47}, "shares_at_the_fermi_level_percent": {"Pt 5d": 65, "Ga 4p": 19, "B 2p": 5, "Ga 4s": 2, "the rest": 9}, "states_at_the_fermi_level_per_eV_per_atom_of_its_element": {"Pt 5d": 0.47, "Ga 4s": 0.039, "Ga 4p": 0.42, "B 2p": 0.22}}, "ground_state": {"method": "r²SCAN", "program": "our DFT code", "energy_above_hull_meV_per_atom": 111, "magnetic_order": "none"}, "notes_on_the_results": {"notes": ["Within 1.5 eV of the Fermi level the density of states, per eV and atom and averaged over about 0.1 eV, is highest (0.75) at +0.15 eV. It stays above half of that from −0.08 to +0.97 eV. Within 1.5 eV of the Fermi level it is lowest (0.077) at −0.55 eV.", "The remaining notes are on the crystal's structure and ground state.", "Spin–orbit coupling takes the ground state's density of states at the Fermi level from 0.49 to 0.37 per eV per atom."]}, "run_times": {"this_property": ["Our DFT code, r²SCAN single point with density of states (9 atoms, 8×8×8 k-mesh, 14×14×14 k-mesh for the density of states): 22 s on 4 vCPUs (AMD EPYC)."]}}